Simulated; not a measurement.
{"formula": "YPd", "space_group": "Cmcm", "property": "phonon spectrum", "method": {"name": "harmonic phonons by finite displacements in r²SCAN", "program": "The DFT code for the forces and phonopy 4.13 for the interpolation, with our own scripts for the force constants and sums", "known_error": "In our tests on crystals that r²SCAN makes metals without moments, the entropy at 298 K was typically 2% from the measured one and at worst 13% too low (13 crystals), the highest optical frequency at Γ, without any longitudinal shift, typically 4% and at worst 14% (14), and the zone's boundary wasn't tested."}, "notes": ["The force constants are from frozen waves at 12 distinct wavevectors, on a superlattice that is at least 11 Å across.", "The electrons are smeared by 0.15 eV, which weakens any anomaly that comes from the Fermi surface.", "The sums over the modes are given whether or not the crystal survives to each temperature, and leave out anharmonicity, thermal expansion and the electrons' part.", "The k-points can move a metal's low modes far: in our tests a denser mesh raised one by half in one metal, and made a large imaginary one real in another.", "An instability that the Fermi surface causes between the calculated wavevectors could be missed, as could a weak one to a uniform strain.", "The Debye temperature is that of a Debye spectrum with the same mean frequency, and can lie far from the usual one, which rests on the sound waves.", "The dispersion's lines are in the reciprocal axes of the conventional cell, and run from Γ up to the wave that doubles the primitive cell. A point with * is interpolated, which is least sure for the lowest branches, and can make a real mode imaginary.", "Wavevectors q are in the reciprocal axes of the conventional cell. After ≡ comes the shortest equivalent one."], "values": {"has_imaginary_modes": false, "highest_frequency_cm-1": 176, "optical_frequencies_at_gamma_cm-1": [92, 112, 114, 124, 124, 130, 132, 157, 169], "frequencies_at_zone_boundary_cm-1": {"q = (1/2, 1/2, 1/2)": [45, 45, 87, 87, 111, 111, 123, 123, 151, 151, 165, 165], "q = (1, 0, 0) ≡ (0, 1, 0)": [46, 57, 74, 82, 99, 111, 119, 135, 136, 142, 143, 151], "q = (1/2, 1/2, 0)": [65, 84, 85, 88, 90, 109, 131, 136, 140, 146, 169, 171], "q = (0, 0, 1/2)": [78, 78, 78, 78, 115, 115, 118, 118, 131, 131, 152, 152], "q = (1, 0, 1/2) ≡ (0, 1, 1/2)": [83, 83, 84, 84, 91, 91, 113, 113, 137, 137, 173, 173]}, "dispersion_cm-1": {"(ζ, 0, 0)": {"ζ = 0": [0, 0, 0, 92, 112, 114, 124, 124, 130, 132, 157, 169], "ζ = 1/4*": [40, 49, 68, 91, 102, 119, 120, 123, 146, 149, 151, 168], "ζ = 1/2": [72, 73, 84, 87, 106, 111, 117, 130, 141, 152, 163, 176], "ζ = 3/4*": [66, 69, 77, 98, 104, 119, 122, 124, 138, 143, 146, 162], "ζ = 1": [46, 57, 74, 82, 99, 111, 119, 135, 136, 142, 143, 151]}, "(0, ζ, 0)": {"ζ = 0": [0, 0, 0, 92, 112, 114, 124, 124, 130, 132, 157, 169], "ζ = 1/4*": [15, 18, 34, 90, 108, 114, 120, 128, 132, 132, 156, 167], "ζ = 1/2": [29, 35, 64, 86, 98, 115, 117, 132, 133, 135, 153, 161], "ζ = 3/4*": [40, 50, 79, 88, 89, 112, 119, 134, 136, 136, 151, 152], "ζ = 1": [46, 57, 74, 82, 99, 111, 119, 135, 136, 142, 143, 151]}, "(0, 0, ζ)": {"ζ = 0": [0, 0, 0, 92, 112, 114, 124, 124, 130, 132, 157, 169], "ζ = 1/8*": [20, 22, 38, 93, 110, 114, 122, 126, 129, 133, 155, 167], "ζ = 1/4*": [41, 43, 71, 95, 104, 115, 117, 126, 129, 136, 152, 164], "ζ = 3/8*": [60, 62, 90, 91, 100, 115, 117, 122, 130, 136, 149, 158], "ζ = 1/2": [78, 78, 78, 78, 115, 115, 118, 118, 131, 131, 152, 152]}}, "density_of_states": {"bin_width_cm-1": 10, "percent_of_modes": [0, 0, 0, 1, 3, 4, 5, 6, 9, 7, 8, 11, 11, 8, 8, 9, 9, 1]}, "mean_frequency_cm-1": 113, "mean_frequency_by_element_cm-1": {"Y": 126, "Pd": 99}, "debye_temperature_of_the_mean_frequency_K": 216, "widest_gap_cm-1": 0, "zero_point_energy_meV_per_atom": 21.0, "vibrational_free_energy_meV_per_atom": {"50 K": 20, "100 K": 14, "200 K": -12, "298 K": -51, "600 K": -212, "1000 K": -486}, "vibrational_entropy_J_per_K_mol_atoms": {"50 K": 6.0, "100 K": 17.2, "200 K": 32.4, "298 K": 42.0, "600 K": 59.2, "1000 K": 71.9}, "isochoric_heat_capacity_J_per_K_mol_atoms": {"50 K": 11.6, "100 K": 19.9, "200 K": 23.5, "298 K": 24.3, "600 K": 24.8, "1000 K": 24.9}, "isochoric_specific_heat_at_298_K_J_per_g_K": 0.249, "mean_on_site_force_constant_N_per_m": {"Y": 90, "Pd": 68}, "rms_displacement_along_one_axis_at_298_K_Å": {"Y": 0.093, "Pd": 0.105}, "rms_displacement_along_one_axis_at_0_K_Å": {"Y": 0.041, "Pd": 0.043}, "rms_displacement_by_axis_at_298_K_Å": {"Y": {"a": 0.091, "b": 0.089, "c": 0.098}, "Pd": {"a": 0.12, "b": 0.099, "c": 0.094}}}, "structure": {"cell": {"a": 3.726, "b": 10.484, "c": 4.568}, "sites": [["Y", "4c", 0, 0.1371, 0.25], ["Pd", "4c", 0, 0.4146, 0.25]], "relaxed_in": "r²SCAN", "starting_structure": "a calculated one from the Materials Project"}, "ground_state": {"method": "r²SCAN", "program": "dft", "energy_above_hull_meV_per_atom": 0, "magnetic_order": "none"}, "notes_on_the_results": {"notes": ["The zone's boundary is listed only where a wave doubles the cell. The softest mode there has 73% of its kinetic energy on Pd and 27% on Y. Pd moves furthest.", "The spectrum has no gap wider than 6 cm⁻¹."]}, "run_times": {"this_property": ["r²SCAN single point, 43 runs: from 26 s (4 atoms, 2,048 k-points) to 2.2 min (16 atoms, 512 k-points) on 16 vCPUs, summing to 55 min.", "phonopy, phonon spectrum and thermal properties from given force constants (4 atoms): 2 s on 4 vCPUs (AMD EPYC).", "phonopy, phonon density of states from given force constants (4 atoms): 1 s on 4 vCPUs (AMD EPYC).", "phonopy, phonon dispersion from given force constants (4 atoms): 1 s on 4 vCPUs (AMD EPYC).", "Together these used 15 vCPU-hours."]}}